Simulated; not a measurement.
{"formula": "Mg", "space_group": "P6_3/mmc", "property": "relaxed structure and ground state", "method": {"name": "vdW-DF-cx", "program": "VASP 6.6.1", "in_general": "The crystal is relaxed with density functional theory in VASP, a plane-wave PAW code, using vdW-DF-cx, a nonlocal van der Waals functional, with spin. DFT starts from a learned potential's guess (PET-MAD or PET-OMat) where that lies near the starting structure, and from the starting structure too where the guess goes far. A few collinear magnetic orders are tried wherever a moment survives, and the relaxation keeps the starting symmetry unless such an order lowers it. All this is at 0 K, for perfectly ordered crystals, without zero-point energy, spin–orbit coupling or a Hubbard U. VASP gives the energies, forces and stresses, and our own optimiser moves the atoms and the cell, with the stress corrected for the finite cutoff."}, "values": {"volume_Å3_per_atom": 22.97, "density_g_per_cm3": 1.76, "formation_energy_eV_per_atom": 0.0, "band_gap_eV": 0.0, "magnetic_order": "none"}, "structure": {"cell": {"a": 3.186, "c": 5.228}, "sites": [["Mg", "2c", "1/3", "2/3", 0.25]], "relaxed_in": "vdW-DF-cx", "starting_structure": "a measured one from the Crystallography Open Database", "before_relaxation": {"space_group": "P6_3/mmc", "cell": {"a": 3.209, "c": 5.21}, "sites": [["Mg", "2c", "1/3", "2/3", 0.25]]}}, "measured": ["Measured at 298 K: a = 3.209 Å and c = 5.210 Å (Straumanis, Journal of Applied Physics, 1949; COD 9012001). The relaxed volume is 1.1% smaller."], "notes_on_the_results": {"notes": ["Relaxed Mg: space group P6_3/mmc, 2 atoms in the primitive cell, 22.97 Å³ per atom, 1.76 g/cm³", "Neighbours: Mg has 12 Mg (6 at 3.19 and 6 at 3.20 Å) [anticuboctahedron].", "Formation energy: 0.000 eV per atom, from hcp Mg (space group P6_3/mmc).", "Magnetism: no moments survive from a start with parallel spins.", "Band gap (vdW-DF-cx): none, so it is a metal. The density of states at the Fermi level, averaged over about 0.1 eV, is 0.39 per eV per atom."]}, "run_times": {"this_calculation": ["VASP, vdW-DF-cx single point (2 atoms, 144 k-points, spin-polarised, light settings): 13 s on 16 vCPUs (AMD EPYC).", "The learned potential PET-OMat, finite-difference Hessian to precondition DFT's relaxation, 2 runs (2 atoms): 11 to 13 s each on 4 vCPUs (AMD EPYC).", "VASP, vdW-DF-cx relaxation, 2 runs (2 atoms): 49 s (1,352 k-points, 5 steps) and 2.2 min (3,179 k-points, 4 steps) on 16 vCPUs (AMD EPYC).", "VASP, vdW-DF-cx single point with band energies (2 atoms, 1,152 k-points, bands at 218 k-points): 29 s on 16 vCPUs (AMD EPYC).", "Together these used 61 vCPU-minutes."]}}